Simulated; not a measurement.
{"material": "amorphous SiO₂/largely crystalline HfO₂ with an oxide layer of 50% Ge and 50% Zr", "family": "dipole layers between amorphous silica and largely crystalline hafnia", "design": {"dopant": "Ge", "codopant": "Zr", "share": 50}, "added_cations_1e14_per_cm2": {"Ge": 3.63, "Zr": 3.63}, "method": "Learned potentials made this structure. NEP89 quenched the two films, and PET-MAD relaxed them, and then, with every mass set to 25 u, melted the middle of the stack at 5000 K, held it at 3200 K for 4.5 ps, cooled it to 1400 K in 9 ps and then to 100 K, and relaxed it. r²SCAN at 500 eV (PAW, Γ point, dipole correction) then relaxed it for up to 12 steps, towards 0.12 eV/Å. Atoms tagged 0 stayed where the potentials put them, and those tagged 2 moved as one body. The undoped stacks' and crystalline oxides' values were calculated beforehand in the DFT code, with the same PAW files. A threshold shift is the vacuum step of a blank, which is the same stack with a layer of HfO₂, less this stack's.", "check_against_measurements": "This method missed its check: for six elements, differences between mean shifts were 0.32 V off, where 0.25 was allowed and predicting no change gives 0.44. That supports a large change's direction, and not its size. The other quantities are unchecked. No measured shift was compared for Ge. No measured shift was compared for Zr.", "limits": "There is no silicon channel, gate metal or fixed charge, and the layer was put at the interface by hand. The potentials have no explicit long-range electrostatics. PET-MAD's energies favour large dipoles more than r²SCAN's do, so it probably exaggerates differences between layers. The slab's free faces can set its gap. The melt's height is fixed by an assumed volume for each oxide, which the added thickness mostly repeats.", "note": "This is one small glass. Its step scatters from glass to glass by 0.6 to 1.2 V, depending on the layer, so only the mean of many is a prediction. A state's shares are as the DFT code divides it among the atoms, and another division would give other shares.", "zero_of_the_shifts": "The blank only adds HfO₂ to HfO₂, which should shift nothing, yet its vacuum step lies 0.26 ± 0.05 V from that of the stack with no layer, for an unknown cause. So the zero of these shifts is unsure by about that much, and those from the blank were mostly more negative than the measured ones. This layer's mean shift is negative from the blank and positive from the stack with no layer, so the calculation doesn't show which way it moves a threshold.", "threshold_shift_of_all_cells_V": {"mean": -0.046, "standard_error": 0.062, "cells": 127, "mean_from_the_stack_with_no_layer": 0.218}, "r2SCAN": {"vacuum_step_hafnia_less_silica_eV": -1.416, "slab_gap_eV": 3.837, "highest_filled_state_shares": {"O": 0.94, "Si": 0.0, "Hf": 0.06, "Ge": 0.0, "Zr": 0.0}, "lowest_empty_state_shares": {"O": 0.42, "Si": 0.0, "Hf": 0.11, "Ge": 0.09, "Zr": 0.38}, "threshold_shift_V": 0.4, "largest_force_left_eV_per_angstrom": 0.095, "dopants": {"Ge": {"effective_coordination_number": 4.82, "oxygen_bond_angstrom": 1.842, "share_of_its_oxygens_on_Si": 0.19, "share_of_its_oxygens_on_Hf": 0.69}, "Zr": {"effective_coordination_number": 5.61, "oxygen_bond_angstrom": 2.107, "share_of_its_oxygens_on_Si": 0.2, "share_of_its_oxygens_on_Hf": 0.75}}, "Si_O_Si_bridges": 44, "oxygens_on_one_Si": 9, "O_O_bonds": 0}, "structure_from_the_learned_potentials": {"cell_angstrom": [10.5, 10.5, 29.0], "elements": "O Si O O O Si Si Si Si O O Si O O O O Si O O O O O O Si O Si O O O O O Si O O O O Si O O Si O O Si O Si Si O O O Si Si Si Si O Si Si O Si O O O Si Si O O O O O O O O O O Hf O O O Hf Hf Hf O O O Hf O O O O Hf Hf Hf Hf O Hf Hf O O O O O Hf Hf O O O Hf Hf Hf O O O O O O O Hf O O O O O O O Hf O O Hf Hf Hf O O Hf O O O O Hf O O O O O O Hf O Ge O O Ge O O O O O O Zr O O O O Zr O Zr Ge O Ge Zr O", "tags": "100111011111110000011000110101110111101010111000010100011101000001110001222211122121211111112122112221212221222211121112211212122111221122112212111111111111111111111111", "positions_angstrom": [[5.016, 7.763, 11.543], [4.524, 10.298, 5.789], [1.972, 4.996, 6.335], [3.426, 0.081, 9.8], [1.342, 4.423, 10.37], [2.369, 0.384, 13.689], [3.104, 3.962, 6.905], [8.229, 6.59, 11.057], [6.11, 8.704, 10.825], [0.866, 8.564, 10.286], [8.405, 6.406, 12.663], [0.614, 9.752, 11.384], [3.138, 0.939, 12.348], [7.377, 3.019, 10.449], [4.598, 0.019, 7.427], [3.506, 0.895, 5.126], [0.924, 6.164, 6.8], [7.426, 4.479, 6.182], [9.435, 8.549, 8.499], [1.431, 3.361, 12.832], [6.723, 10.051, 11.548], [1.912, 10.171, 6.731], [0.801, 6.593, 8.369], [9.848, 1.529, 6.133], [1.518, 9.472, 12.732], [6.265, 4.739, 13.982], [3.828, 8.836, 5.565], [8.359, 1.45, 12.183], [4.62, 3.964, 6.238], [9.507, 3.816, 11.831], [3.772, 5.339, 10.902], [10.461, 7.588, 9.339], [3.237, 8.404, 8.084], [5.517, 1.787, 16.569], [7.113, 3.593, 13.133], [3.144, 6.88, 13.095], [2.721, 1.157, 10.79], [7.57, 10.186, 7.382], [3.013, 1.632, 14.822], [2.565, 8.672, 6.609], [9.546, 9.719, 11.83], [9.697, 3.078, 6.54], [8.066, 3.009, 11.93], [7.524, 7.959, 10.648], [4.301, 6.387, 12.091], [2.15, 1.126, 6.009], [9.974, 0.565, 7.446], [9.91, 5.659, 6.416], [6.497, 2.114, 6.769], [2.94, 4.263, 9.973], [7.138, 0.727, 6.199], [8.26, 0.094, 11.303], [8.919, 4.444, 6.888], [8.658, 4.427, 8.506], [4.135, 9.626, 8.712], [7.328, 4.275, 9.427], [5.48, 9.053, 9.386], [0.606, 4.301, 11.81], [6.092, 4.233, 8.384], [1.127, 0.693, 10.777], [2.488, 2.455, 6.905], [8.942, 10.105, 8.264], [6.124, 3.7, 6.841], [1.508, 7.546, 6.126], [8.492, 1.073, 5.354], [7.212, 5.499, 10.456], [8.581, 0.265, 9.71], [9.633, 6.578, 10.282], [3.309, 4.565, 8.37], [6.03, 0.002, 5.253], [0.724, 1.404, 5.276], [3.158, 2.652, 10.292], [3.653, 2.745, 22.056], [5.403, 3.862, 22.338], [0.156, 5.272, 21.856], [5.396, 5.233, 23.806], [1.913, 9.365, 20.055], [6.995, 0.102, 19.828], [9.347, 2.771, 18.736], [7.156, 1.279, 23.447], [7.153, 0.022, 21.865], [8.94, 9.204, 20.115], [1.902, 10.482, 23.819], [3.64, 5.285, 19.756], [7.15, 7.996, 22.048], [0.486, 2.067, 16.56], [0.649, 1.794, 19.15], [10.38, 6.988, 14.77], [10.326, 0.214, 15.948], [3.694, 8.332, 19.48], [0.342, 5.712, 19.762], [1.291, 2.908, 14.755], [3.641, 5.273, 21.856], [1.976, 2.896, 18.03], [8.906, 3.86, 22.34], [8.899, 5.235, 23.807], [0.521, 5.768, 12.525], [2.112, 6.649, 20.141], [8.908, 10.483, 23.817], [5.403, 10.483, 23.82], [5.4, 9.113, 22.347], [0.435, 5.774, 16.473], [3.65, 0.021, 21.863], [2.079, 4.161, 16.235], [0.155, 2.746, 22.058], [3.646, 6.524, 23.441], [1.903, 3.863, 22.344], [0.126, 10.426, 19.73], [0.154, 0.023, 21.859], [0.149, 7.997, 22.051], [5.407, 2.426, 23.867], [1.895, 7.676, 23.871], [5.522, 4.271, 20.086], [3.896, 3.982, 17.998], [5.026, 6.815, 20.19], [3.654, 1.276, 23.447], [10.22, 4.435, 14.848], [1.988, 4.02, 19.999], [0.407, 7.042, 18.107], [1.906, 2.425, 23.874], [5.401, 7.673, 23.869], [5.558, 6.975, 16.274], [6.66, 5.107, 17.854], [7.148, 6.526, 23.436], [3.621, 6.581, 18.143], [7.146, 5.272, 21.852], [3.988, 0.367, 16.204], [8.901, 9.114, 22.343], [0.155, 1.274, 23.447], [8.948, 6.593, 19.774], [7.15, 10.131, 17.852], [9.015, 7.986, 18.216], [7.157, 2.747, 22.053], [8.896, 7.676, 23.868], [5.342, 9.381, 20.228], [0.261, 4.361, 18.111], [1.899, 9.114, 22.344], [3.648, 7.996, 22.057], [3.002, 1.261, 17.66], [4.391, 9.167, 17.668], [1.9, 5.234, 23.818], [8.904, 2.426, 23.874], [8.956, 4.028, 20.156], [0.149, 6.528, 23.441], [8.796, 1.188, 19.801], [7.287, 6.238, 16.418], [7.762, 8.069, 16.385], [5.498, 5.618, 12.877], [7.06, 0.834, 16.485], [10.062, 9.839, 17.835], [7.758, 2.406, 17.498], [8.443, 0.609, 15.476], [7.5, 5.454, 14.842], [5.157, 4.459, 15.16], [3.15, 9.704, 14.588], [5.852, 3.139, 18.232], [5.924, 1.688, 19.503], [5.873, 9.986, 15.767], [8.951, 6.068, 17.03], [2.294, 6.624, 15.774], [1.802, 7.932, 14.255], [6.919, 7.715, 18.605], [3.903, 5.56, 16.422], [9.685, 5.777, 13.702], [0.811, 0.953, 14.15], [6.1, 8.641, 17.049], [6.875, 6.026, 19.815], [0.861, 9.148, 15.561]]}, "structure_after_r2SCAN": {"cell_angstrom": [10.5, 10.5, 29.0], "elements": "O Si O O O Si Si Si Si O O Si O O O O Si O O O O O O Si O Si O O O O O Si O O O O Si O O Si O O Si O Si Si O O O Si Si Si Si O Si Si O Si O O O Si Si O O O O O O O O O O Hf O O O Hf Hf Hf O O O Hf O O O O Hf Hf Hf Hf O Hf Hf O O O O O Hf Hf O O O Hf Hf Hf O O O O O O O Hf O O O O O O O Hf O O Hf Hf Hf O O Hf O O O O Hf O O O O O O Hf O Ge O O Ge O O O O O O Zr O O O O Zr O Zr Ge O Ge Zr O", "tags": "100111011111110000011000110101110111101010111000010100011101000001110001222211122121211111112122112221212221222211121112211212122111221122112212111111111111111111111111", "positions_angstrom": [[5.053, 7.698, 11.503], [4.524, 10.298, 5.789], [1.972, 4.996, 6.335], [3.356, 0.07, 9.734], [1.358, 4.438, 10.284], [2.445, 0.249, 13.562], [3.104, 3.962, 6.905], [8.237, 6.562, 11.003], [6.132, 8.669, 10.81], [0.905, 8.549, 10.214], [8.444, 6.428, 12.6], [0.641, 9.709, 11.32], [3.2, 0.865, 12.245], [7.405, 2.913, 10.344], [4.598, 0.019, 7.427], [3.506, 0.895, 5.126], [0.924, 6.164, 6.8], [7.426, 4.479, 6.182], [9.435, 8.549, 8.499], [1.462, 3.267, 12.665], [6.778, 9.966, 11.586], [1.912, 10.171, 6.731], [0.801, 6.593, 8.369], [9.848, 1.529, 6.133], [1.595, 9.374, 12.609], [6.364, 4.599, 13.84], [3.828, 8.836, 5.565], [8.461, 1.38, 12.125], [4.62, 3.964, 6.238], [9.525, 3.771, 11.703], [3.844, 5.253, 10.86], [10.458, 7.582, 9.316], [3.237, 8.404, 8.084], [5.631, 1.607, 16.304], [7.147, 3.453, 12.983], [3.22, 6.723, 13.024], [2.694, 1.143, 10.734], [7.57, 10.186, 7.382], [3.057, 1.481, 14.69], [2.565, 8.672, 6.609], [9.584, 9.611, 11.793], [9.697, 3.078, 6.54], [8.126, 2.908, 11.804], [7.515, 7.902, 10.533], [4.392, 6.294, 12.022], [2.15, 1.126, 6.009], [9.974, 0.565, 7.446], [9.91, 5.659, 6.416], [6.497, 2.114, 6.769], [2.952, 4.235, 9.942], [7.138, 0.727, 6.199], [8.302, 0.005, 11.298], [8.919, 4.444, 6.888], [8.658, 4.427, 8.506], [4.135, 9.626, 8.712], [7.334, 4.231, 9.41], [5.476, 9.099, 9.412], [0.616, 4.258, 11.71], [6.092, 4.233, 8.384], [1.097, 0.686, 10.763], [2.488, 2.455, 6.905], [8.942, 10.105, 8.264], [6.124, 3.7, 6.841], [1.508, 7.546, 6.126], [8.492, 1.073, 5.354], [7.238, 5.416, 10.479], [8.589, 0.232, 9.714], [9.644, 6.559, 10.248], [3.309, 4.565, 8.37], [6.03, 0.002, 5.253], [0.724, 1.404, 5.276], [3.137, 2.627, 10.241], [3.823, 2.536, 21.773], [5.573, 3.652, 22.054], [0.326, 5.062, 21.572], [5.566, 5.023, 23.523], [2.075, 9.181, 19.781], [7.154, -0.071, 19.551], [9.507, 2.585, 18.434], [7.326, 1.069, 23.164], [7.324, -0.187, 21.582], [9.104, 9.031, 19.847], [2.072, 10.273, 23.536], [3.808, 5.104, 19.492], [7.32, 7.786, 21.765], [0.511, 1.946, 16.394], [0.811, 1.632, 18.933], [10.434, 6.881, 14.679], [10.405, 0.084, 15.738], [3.857, 8.161, 19.228], [0.479, 5.552, 19.525], [1.341, 2.781, 14.576], [3.811, 5.063, 21.573], [2.136, 2.729, 17.818], [9.077, 3.651, 22.057], [9.07, 5.026, 23.524], [0.527, 5.7, 12.461], [2.271, 6.449, 19.894], [9.078, 10.274, 23.534], [5.574, 10.274, 23.537], [5.571, 8.904, 22.064], [0.564, 5.609, 16.292], [3.82, -0.188, 21.58], [2.196, 4.008, 16.006], [0.326, 2.536, 21.775], [3.817, 6.314, 23.158], [2.074, 3.654, 22.061], [0.298, 10.27, 19.464], [0.325, -0.186, 21.576], [0.319, 7.788, 21.768], [5.577, 2.216, 23.584], [2.066, 7.467, 23.588], [5.678, 4.071, 19.822], [4.042, 3.824, 17.727], [5.188, 6.626, 19.933], [3.825, 1.067, 23.164], [10.284, 4.305, 14.691], [2.18, 3.811, 19.751], [0.543, 6.907, 17.893], [2.076, 2.216, 23.591], [5.571, 7.464, 23.586], [5.7, 6.804, 16.035], [6.788, 4.935, 17.624], [7.318, 6.317, 23.153], [3.77, 6.423, 17.897], [7.316, 5.062, 21.568], [4.111, 0.181, 16.003], [9.071, 8.904, 22.06], [0.325, 1.065, 23.164], [9.094, 6.435, 19.56], [7.288, 9.962, 17.569], [9.161, 7.828, 17.99], [7.327, 2.537, 21.77], [9.067, 7.466, 23.585], [5.516, 9.196, 19.952], [0.441, 4.206, 17.901], [2.069, 8.904, 22.061], [3.819, 7.787, 21.774], [3.126, 1.076, 17.454], [4.546, 8.994, 17.417], [2.07, 5.024, 23.534], [9.075, 2.217, 23.591], [9.117, 3.833, 19.866], [0.319, 6.318, 23.158], [8.954, 1.014, 19.5], [7.43, 6.068, 16.242], [7.925, 7.884, 16.136], [5.601, 5.548, 12.799], [7.169, 0.659, 16.196], [10.191, 9.692, 17.593], [7.888, 2.227, 17.211], [8.544, 0.442, 15.178], [7.653, 5.27, 14.666], [5.295, 4.27, 15.017], [3.262, 9.555, 14.402], [5.994, 2.964, 17.957], [6.078, 1.501, 19.218], [5.996, 9.8, 15.494], [9.082, 5.866, 16.87], [2.378, 6.494, 15.603], [1.853, 7.791, 14.102], [7.064, 7.54, 18.35], [4.012, 5.421, 16.185], [9.67, 5.689, 13.629], [0.875, 0.835, 13.971], [6.253, 8.469, 16.772], [7.035, 5.854, 19.571], [0.995, 9.052, 15.38]]}, "run_times": ["melt and quench of 2 cells with the learned potential PET-MAD, 64 runs (168 atoms): 2,109 to 6,136 s each on 4 vCPUs (AMD EPYC, Intel Xeon).", "r²SCAN relaxation, 128 runs (168 atoms): 109 to 1,569 s each on 16 vCPUs (AMD EPYC, Intel Xeon).", "HSE06 single point, 4 runs (168 atoms): 424 to 1,477 s each on 16 vCPUs (AMD EPYC, Intel Xeon)."]}